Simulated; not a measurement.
{"formula": "K2CaSn2S4", "space_group": "C2/m", "property": "spin–orbit splittings at the band edges", "method": {"name": "r²SCAN with spin–orbit coupling", "program": "dft", "known_error": "In our tests on 11 semiconductors with no atom heavier than tellurium, r²SCAN's split-off energies were typically 5% under the measured ones (in Carrier and Wei, arXiv:cond-mat/0403409), while its gaps are usually too narrow, and its spin splittings have had only one test against measurement (Sakano et al., arXiv:1205.3005)."}, "notes": ["The bands, and so the gap, were made self-consistent with spin–orbit coupling, with no atom moved.", "The crystal has an inversion, which with time reversal keeps every level twofold, so no band's spins are split.", "Coordinates of k are in the reciprocal axes of the conventional cell.", "The remaining notes are on the crystal's structure and ground state.", "The gap in r²SCAN+rVV10 is typically 20 to 30% too narrow, by our tests."], "structure": {"cell": {"a": 16.222, "b": 4.045, "c": 9.95, "beta": 125.04}, "sites": [["K", "4i", 0.1192, 0, 0.779], ["Ca", "2a", 0, 0, 0], ["Sn", "4i", 0.2881, 0, 0.6518], ["S", "4i", 0.2116, 0, 0.1709], ["S", "4i", 0.4711, 0, 0.7773]], "relaxed_in": "r²SCAN+rVV10", "starting_structure": "a calculated one from the Alexandria database"}, "values": {"r²SCAN_gap_without_the_coupling_eV": 1.35, "r²SCAN_gap_with_the_coupling_eV": 1.33, "valence_top_at": "near k = (0, 0.08, 0)", "conduction_bottom_at": "near k = (0.23, 0, 0.06)", "valence_spin_splitting_meV": 0, "valence_spin_splitting_coefficient_α_eV_Å": 0, "conduction_spin_splitting_meV": 0, "conduction_spin_splitting_coefficient_α_eV_Å": 0}, "ground_state": {"method": "r²SCAN+rVV10", "program": "dft", "energy_above_hull_meV_per_atom": 48, "magnetic_order": "none"}, "notes_on_the_results": {"notes": ["Without the coupling, neither edge is a threefold level that lies clear of the other bands, so no split-off energy is given."]}, "run_times": {"this_property": ["r²SCAN single point, 2 runs (9 atoms): 6 s (40 k-points) and 11 s (135 k-points) on 4 vCPUs (AMD EPYC).", "r²SCAN single point with band energies (9 atoms, 40 k-points, bands at 89 k-points): 7 s on 16 vCPUs (AMD EPYC).", "r²SCAN single point with band energies, 2 runs (9 atoms, 40 k-points): 7 s (bands at 21 k-points) and 11 s (bands at 26 k-points) on 4 vCPUs (AMD EPYC).", "r²SCAN+SOC single point with band energies (9 atoms, 40 k-points, with a search for the band edges over many further k-points): 13 s on 16 vCPUs (AMD EPYC).", "Together these used 7.7 vCPU-minutes."]}}